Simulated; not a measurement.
{"formula": "Hg6As2ICl2", "space_group": "P-1", "property": "orbital make-up of the electronic states", "method": {"name": "r²SCAN+rVV10, with Löwdin's projections of the states", "program": "our DFT code", "known_error": "In our tests on 61 crystals, our DFT code and VASP agreed within 0.05 eV on a centre and 1 point on a share nine times in ten, but another choice of orbitals often changes a share by 10 to 60% of itself, and typically moves a centre by 0.1 eV, or by 0.3 for an early metal's d and 0.7 for a metal's p."}, "notes": ["Our DFT code projects the states on free atoms' orbitals, made orthogonal by Löwdin's method, and our own script averages over energy, so counts and shares are approximate.", "A shell's centre is the mean energy of the middle 80% of its filled states, over all its element's atoms, and its marks are the means around their 10% and 90% points. Its count includes its share of the bonds, so a formally empty shell has one too.", "Energies are from the Fermi level, and states are counted down to −17 eV. A shell may have gaps between its marks, so its centre is a mean and needn't be a level. Weight in a distant band can pull a mark far out, and the centre too.", "Densities of states are of both spins, and are converged to about 5%, except beside narrow peaks and in dips. Those at the Fermi level are averaged over about 0.1 eV, so beside a steep edge they take in its tail.", "These states are calculated without spin–orbit coupling, which would split Hg 5d and I 5p."], "caution": "Some of these results are doubtful; see the notes after them.", "values": {"filled_shells": {"Hg 5d": {"electrons_per_atom": 9.9, "centre_eV": -7.28, "lower_mark_eV": -8.0, "upper_mark_eV": -6.4}, "As 4s": {"electrons_per_atom": 1.9, "centre_eV": -11.34, "lower_mark_eV": -13.3, "upper_mark_eV": -4.8}, "As 4p": {"electrons_per_atom": 3.7, "centre_eV": -3.74, "lower_mark_eV": null, "upper_mark_eV": -1.4}, "I 5p": {"electrons_per_atom": 5.6, "centre_eV": -2.88, "lower_mark_eV": -5.3, "upper_mark_eV": -1.7}, "Cl 3p": {"electrons_per_atom": 5.7, "centre_eV": -3.73, "lower_mark_eV": -6.2, "upper_mark_eV": -2.5}}, "states_at_the_fermi_level_per_eV_per_atom": 0.065, "mean_states_per_eV_per_atom_in_ranges_from_the_fermi_level": {"−1.5 to 0 eV": 0.16, "−0.3 to 0 eV": 0.058, "0 to 0.3 eV": 0.081, "0 to 1.5 eV": 0.25}, "shares_at_the_fermi_level_percent": {"As 4p": 24, "Hg 5d": 4, "As 4s": 4, "I 5p": 3, "Cl 3p": 1, "the rest": 64}, "states_at_the_fermi_level_per_eV_per_atom_of_its_element": {"Hg 5d": 0.005, "As 4s": 0.013, "As 4p": 0.085, "I 5p": 0.021, "Cl 3p": 0.005}}, "structure": {"cell": {"a": 4.996, "b": 8.104, "c": 8.977, "alpha": 113.2, "beta": 88.54, "gamma": 108.78}, "sites": [["Hg", "2i", 0.2292, 0.224, 0.3809], ["Hg", "2i", 0.2195, 0.564, 0.3964], ["Hg", "2i", 0.4504, 0.7821, 0.1264], ["As", "2i", 0.2817, 0.9119, 0.4025], ["I", "1a", 0, 0, 0], ["Cl", "2i", 0.2985, 0.5252, 0.8467]], "relaxed_in": "r²SCAN+rVV10", "starting_structure": "a calculated one from the Alexandria database"}, "ground_state": {"method": "r²SCAN+rVV10", "program": "our DFT code", "energy_above_hull_meV_per_atom": 86, "magnetic_order": "none"}, "notes_on_the_results": {"notes": ["Part of As 4p lies far down, among the s bands, which pull its lower mark down to −8.1 eV, so that isn't given as a value.", "Within 1.5 eV of the Fermi level the density of states, per eV and atom and averaged over about 0.1 eV, is highest (0.44) at +0.95 eV. Within 1.5 eV of the Fermi level it is lowest (0.057) at −0.15 eV.", "The rest of the states lies in shells that aren't named, such as most elements' outer s, or in no orbital, as between the atoms. At the Fermi level it is so large that the named shells are a poor description. Most metals' empty p shells aren't projected on, so their neighbours' counts and shares take in part of that weight.", "The remaining notes are on the crystal's structure and ground state.", "The crystal's relaxation moved far from the starting structure."]}, "run_times": {"this_property": ["Our DFT code, r²SCAN+rVV10 single point with density of states (11 atoms, 200 k-points, 1,120-point k-mesh for the density of states): 2.3 min on 16 vCPUs (Intel Xeon)."]}}